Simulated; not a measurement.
{"formula": "Sr3P6O6N8", "space_group": "P-3", "property": "point defect", "of": {"defect": "interstitial O"}, "method": {"name": "HSE06 supercell at one k-point, with the atoms held where r²SCAN left them after a search in PBEsol, and corrected for its size", "program": "VASP 6.6.1, with our DFT code for the band gap and the permittivities, and pydefect 0.10.1 for the correction", "known_error": "This sort of defect wasn't checked systematically, but donors' levels deeper than 0.1 eV were 0.3 eV from measured ones on average, and anion vacancies' 0.5 eV; it binds localised holes less deeply than our study in r²SCAN, by up to 2 eV in the widest gaps."}, "notes": ["Charges from +2 to −2 were calculated, in a supercell of 69 atoms whose images lie 9.5 Å apart. There, at one mean-value k-point, away from Γ, VASP relaxed 18 defect structures with PBEsol, and then, with r²SCAN, the best at each charge that the defect held. A relaxation stops, often at its first step in the second functional, once it is predicted to gain under 4 meV more in the first or 8 meV in the second, and that gain is counted. One that runs out of steps may have up to 50 meV left. The size correction (after Kumagai and Oba) uses a static permittivity of 9.9 to 12.9 by axis.", "VASP then ran HSE06 on six of the defect's structures and on the perfect cell, with the atoms held. Those are the states that were stable in r²SCAN or might become so, and the hybrid hasn't tested any other charge. The valence-band top is the perfect cell's highest level, moved by r²SCAN's step from its k-point to the true top, and the gap of 6.0 eV is HSE06's by our DFT code.", "Each charge's spin was chosen at a k-point that splits degenerate levels, and in PBEsol unless another came close there, so a higher one may be the true one. Only its likeliest places were calculated, so a lower one may have been missed. Only the nearest neighbours are listed, so longer bonds may be left out.", "The remaining notes are on the crystal's structure and ground state.", "The gap in r²SCAN is typically 20 to 30% too narrow, by our tests."], "caution": "Some of these results are doubtful; see the notes after them.", "values": {"host_band_gap_eV": 6.01, "stable_charges": [2, 1, -2], "further_charges_may_be_stable": true, "transition_levels": [{"charges": "+2/+1", "above_valence_band_eV": 0.06, "below_conduction_band_eV": 5.95}, {"charges": "+1/-2", "above_valence_band_eV": 1.29, "below_conduction_band_eV": 4.72}]}, "structure": {"cell": {"a": 7.312, "c": 6.031}, "sites": [["Sr", "1a", 0, 0, 0], ["Sr", "2d", "1/3", "2/3", 0.1158], ["P", "6g", 0.176, 0.3982, 0.6104], ["O", "6g", 0.0739, 0.3641, 0.8387], ["N", "2d", "1/3", "2/3", 0.58], ["N", "6g", 0.0275, 0.3302, 0.3942]], "relaxed_in": "r²SCAN", "starting_structure": "a measured one from the Crystallography Open Database"}, "ground_state": {"method": "r²SCAN", "program": "our DFT code", "energy_above_hull_meV_per_atom": 0, "magnetic_order": "none"}, "notes_on_the_results": {"notes": ["As the Fermi level rises through the gap, the defect's charge goes from +2 to +1, then −2. (+2/+1) lies 0.06 eV above the valence-band top and 5.95 eV below the conduction-band bottom. (+1/−2) lies 1.29 eV above the valence-band top and 4.72 eV below the conduction-band bottom. It takes more than one electron at once (negative U), and there the charge 0 lies 0.93 eV higher and −1 lies 0.04 eV higher.", "Counting from the valence-band top, the study from r²SCAN's energies, in the same gap, has (+2/+1) at 0.11 eV; (+1/−1) unsettled at 0.97 eV; (−1/−2) at 1.79 eV. That study's energy at a charge of −1 isn't plain r²SCAN's, whose self-interaction tends to spread a carrier. The trapped hole's energy is taken from its orbital, as calculated in the same structure without that carrier.", "At a charge of −2, it has 1 P at 1.52 Å and 1 Sr at 2.34 Å, and one P atom has moved 0.9 Å towards it. At a charge of +1, with one unpaired electron and 89% of the atoms' spin on one O and one N, it has 1 N at 1.32 Å. At a charge of +2, it has 1 N at 1.23 Å, and one P atom has moved 0.8 Å away from it.", "At a charge of +2, HSE06 leaves a force of 1.6 eV/Å, net of any in the perfect cell, on an atom, so that state might gain up to some tenths of an eV by relaxing. With self-interaction taken out, the study in r²SCAN traps a hole 1.79 eV from the valence-band top, at a charge of −1. Methods can differ by half an eV or more on such a carrier, even on one structure.", "That near the valence-band top, and at so high a charge, (+2/+1) may not lie in the gap at all, given the error of the correction for the cell's size.", "In the study in r²SCAN, the last hole at a charge of +2 is bound hardly more deeply, if at all, than one that traps itself in the perfect crystal, which gains 0.29 eV with its self-interaction avoided. So it may belong or pass to the host, and that charge may not be stable. HSE06 often makes so wide a gap too narrow, by a few tenths of an eV or, in the widest, by over 2 eV, so levels may lie further from one edge or both than is given, and one just inside the true gap may be missed."]}, "run_times": {"this_property": ["Our DFT code, r²SCAN single point (23 atoms, 4×4×4 k-mesh): 12 s on 4 vCPUs (AMD EPYC).", "Our DFT code, HSE06 single point with band energies (23 atoms, 3×3×3 k-mesh, bands at 2 k-points): 49 s on 16 vCPUs (AMD EPYC).", "Our DFT code, r²SCAN single point with band energies (23 atoms, 80 k-points, bands at 4 k-points): 10 s on 4 vCPUs (AMD EPYC).", "Our DFT code, r²SCAN DFPT Γ-point phonons, permittivity and Born charges with their ground state (23 atoms, 4×4×4 k-mesh, further k-points of its own for the field's response): 53 s on 16 vCPUs (AMD EPYC).", "pydefect, finite-size charge corrections, 29 runs: 2 to 5 s each on 4 vCPUs, summing to 81 s.", "Its runs, timed or not, include those on the perfect crystal, and the semilocal search for the defect's structures."]}}